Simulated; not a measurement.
{"subject": "A step of wet etching: the Si–C bond of Si(OH)₃–CH₃, attacked in water by HF₂⁻, with 1 further water molecule", "context": "The cluster is a free molecule that stands for one site of a low-k organosilicate, with no lattice to hold it. The etchant is met in buffered and dilute HF. Clusters and etchants are crossed systematically, so this needn't be a workable etch, and one step's rate isn't a film's etch rate.", "cluster_smiles": "O[Si:1](O)(O)[CH3:2]", "etchant_smiles": "[F-:3].F", "numbered_atoms": "1 is the centre, 2 leaves it, and 3 or an atom like it attacks. Protons on N, O, S and halogens are free to move, so the names are of the starting forms.", "total_charge": -1, "method": {"search": "A learned potential (OrbMol-v2), with a correction for the solvent that we fitted to DFT, searched at random for the complexes, intermediates and saddles, with protons passing directly or by way of the other molecules. It kept only paths on which the named etchant breaks the named bond, though a water may bind the centre too, and which leave the cluster's other bonds whole. So an attack by another of the molecules, on another bond or on a capping group may be faster. Most of that search ran on a quicker network that we taught to copy the potential, which then refined the lowest. All structures are closed shells, so no path by way of radicals, or of the solid's own electrons and holes, was searched.", "structures_and_vibrations": "B3LYP-D4 in PySCF, in a C-PCM continuum of water with SMD's radii (but at least 2 Å for metals), then converged the lowest candidates, followed each saddle downhill to both its ends by relaxations in short steps, and gave the vibrations, by differences of its forces. Its basis is def2-SVP on H to F, and def2-TZVP on heavier atoms without the main groups' f functions, with diffuse functions on N, chalcogens and halogens. Every structure, vibration and energy here is from DFT or beyond. ", "energies": "Final energies are single points by PySCF, in the def2-TZVPD basis with density fitting, in SMD's continuum of water at 25 °C, with SMD18's radii for Br and I and at least 2 Å for each metal. Elements past Kr have def2's scalar-relativistic core potentials, and there is no other relativity, no spin–orbit coupling and no counterpoise correction. The second continuum is C-PCM, with 1.2 times the van der Waals radii (1.32 Å for H, and at least 2.4 Å for metals) and no surface tensions. The values in a vacuum are on the same structures. There most ions with two or more negative charges don't bind their last electrons, which only the basis holds in. CCSD(T) is a composite estimate of its basis limit in a vacuum, with ωB97M-V's solvation energy added: Hartree–Fock in quadruple zeta, MP2's correlation extrapolated from triple and quadruple zeta (both by PySCF), and Psi4's DLPNO-CCSD(T) less its local MP2 in triple zeta, with its normal cut-offs, but for a tight one on pairs and looser ones on triples. The bases are jun-cc-pV(n+d)Z for H, B to F and Al to Cl, cc-pwCVnZ for the d block, and aug-cc-pwCVnZ less its highest diffuse shell for the heavier p block, with core potentials from Cu on. The d block's outer cores and the heavier p block's d shells are correlated, and other cores are frozen. On 14 small reactions of ours, the local approximation was 0.014 eV (0.6% of their mean size) from canonical CCSD(T) on average, and at most 0.04 eV (3%), and bound every complex a little too weakly.", "charges_and_bond_orders": "Charges, Wiberg's bond orders (both in intrinsic atomic orbitals) and frontier levels are ωB97M-V's in SMD. Atoms are numbered by their lines in that point's own structure, and angles are in degrees.", "free_energies": "A free energy adds to each method's energy the zero-point and thermal terms of a rigid rotor and harmonic oscillator, with Grimme's free-rotor entropy for soft modes, at 1 mol/L. Each state is the lowest arrangement that was found for it, with no symmetry number or entropy of conformers, so values are for one bond. Changes of conformer and of hydrogen bonds, the moves of protons away from an intermediate's centre or within the reactants' and products' complexes, and a metal's uptake of water are all taken to be fast.", "barriers_and_rates": "The barrier is the largest rise in free energy along the path, from the separate reactants, their complex, or any intermediate that is reached before that rise's top. B3LYP-D4, with estimated thermal terms, judges which minima off the path are so reached. But where such a minimum seemed deep enough to raise the barrier, and its way in lay within about 30 kJ/mol of that top, ωB97M-V at 25 °C settles it for all methods. Every method's barrier is along the path that is lowest by ωB97M-V, which needn't be its own lowest. Rates are Eyring's, with no tunnelling or recrossing. The continuum is that of pure water at 25 °C at every temperature, which is a rough stand-in for a hot or concentrated bath, and its own entropy is counted in the energy. Bringing molecules together costs a gas's entropy here, so a barrier from the separate reactants probably grows too fast with temperature, by roughly 15 kJ/mol in 100 K, and these rates give no reliable activation energy."}, "known_errors": "These calculations missed their check against measurements, in every method. On 31 measured rates of molecules in water, ωB97M-V's barriers are 13 kJ/mol (17%) off on average, which is over a hundredfold in rate. It orders 49 of 53 clearly different pairs of molecules' rates rightly, but its differences are about as far off as the measured ones are large. Against 19 etch rates of Si, Ge and their compounds, each taken as one site's barrier, it's 27 kJ/mol (30%) off, and orders only 16 of 21 clear pairs rightly, so it doesn't predict selectivities. Its 22 activation energies are 30 kJ/mol (51%) too low on average. No molecule tested an oxidation, fluoride's attack on Si, or any bond of Si or Ge but Si–O, and nothing tested HfO₂, ZrO₂, a low-k film or any III–V compound but AlN. The continuum alone hydrates a small ion too weakly, so with few waters the separate reactants lie too high, by tens of kJ/mol where there are none, and the levels above them are too low. The barrier can still be much higher, with so little water to carry a proton or hydrate the group that leaves. In our own tests, three new searches in place of the one, with an earlier and less thorough way of following them up, moved 102 barriers by 4 kJ/mol (6%) on average, 13 of them by over 10, and by at most 26. Converging and vibrating the structures again in a triple-zeta basis on every atom moved 21 smaller cases' barriers by 1.2 kJ/mol (1.4%) on average, and by at most 4. The forces leave out the grid's response. Adding it, on a finer grid, moved 34 structures' free energies by 0.3 kJ/mol on average (0.4% of a typical barrier), and by at most 3.", "separate_reactants": {"about": "The zero of every level is the cluster alone at 1 mol/L, and the etchant together with its waters at 1 mol/L, each in the continuum.", "cluster": {"centre": "Si2", "centre's_charge": 1.86, "centre's_neighbours": [{"atoms": "Si2–C1", "group": "CH₃, which leaves", "length_ang": 1.842, "bond_order": 0.79, "charge": -0.95}, {"atoms": "Si2–O3", "group": "OH", "length_ang": 1.65, "bond_order": 0.74, "charge": -0.92, "hydrogen_bonds_accepted": 0, "angle_from_the_leaving_atom": 114}, {"atoms": "Si2–O4", "group": "OH", "length_ang": 1.65, "bond_order": 0.74, "charge": -0.92, "hydrogen_bonds_accepted": 0, "angle_from_the_leaving_atom": 114}, {"atoms": "Si2–O5", "group": "OH", "length_ang": 1.651, "bond_order": 0.75, "charge": -0.92, "hydrogen_bonds_accepted": 0, "angle_from_the_leaving_atom": 106}], "highest_filled_eV": -11.13, "lowest_empty_eV": 0.699}, "etchant_with_its_waters": {"molecules": "HF₂⁻ + H₂O", "highest_filled_eV": -11.22, "imaginary_modes_counted_as_real_per_cm": ["16i"]}}, "mechanism": "associative: the centre takes a new group, and the bond breaks afterwards", "lowest_path_found": [{"point": "the reactants' complex", "molecules": "SiCH₆O₃ + HF₂⁻ + H₂O", "free_energy_at_25_C_kJ_per_mol": {"ωB97M-V": 7.2, "PBE0-D3(BJ)": 6.2, "r²SCAN-D4": -0.2, "LC-ωPBE-D3(BJ)": 13.6, "CCSD(T)": 8.8, "ωB97M-V in C-PCM": 6.3}, "energy_without_thermal_terms_by_ωB97M-V_kJ_per_mol": -53.7, "centre": "Si2", "centre's_charge": 1.82, "centre's_neighbours": [{"atoms": "Si2–C5", "group": "CH₃, which leaves", "length_ang": 1.841, "bond_order": 0.82, "charge": -0.93}, {"atoms": "Si2–O1", "group": "OH", "length_ang": 1.655, "bond_order": 0.74, "charge": -0.94, "hydrogen_bonds_accepted": 0, "angle_from_the_leaving_atom": 108}, {"atoms": "Si2–O3", "group": "OH", "length_ang": 1.65, "bond_order": 0.75, "charge": -0.95, "hydrogen_bonds_accepted": 0, "angle_from_the_leaving_atom": 109}, {"atoms": "Si2–O4", "group": "OH", "length_ang": 1.653, "bond_order": 0.75, "charge": -0.94, "hydrogen_bonds_accepted": 0, "angle_from_the_leaving_atom": 110}]}, {"point": "saddle 1", "what": "Between the two ends of its descents, Si2–F7 forms.", "unstable_mode_per_cm": "131i", "that_mode_mostly_changes": ["Si2–F7"], "free_energy_at_25_C_kJ_per_mol": {"ωB97M-V": 55.3, "PBE0-D3(BJ)": 62.8, "r²SCAN-D4": 56.0, "LC-ωPBE-D3(BJ)": 63.9, "CCSD(T)": 57.2, "ωB97M-V in C-PCM": 57.6}, "energy_without_thermal_terms_by_ωB97M-V_kJ_per_mol": 0.2, "centre": "Si2", "centre's_charge": 1.82, "centre's_neighbours": [{"atoms": "Si2–C5", "group": "CH₃, which leaves", "length_ang": 1.859, "bond_order": 0.78, "charge": -0.93}, {"atoms": "Si2–O1", "group": "OH", "length_ang": 1.714, "bond_order": 0.63, "charge": -0.9, "hydrogen_bonds_accepted": 1, "angle_from_the_leaving_atom": 99}, {"atoms": "Si2–O3", "group": "OH", "length_ang": 1.668, "bond_order": 0.73, "charge": -0.92, "hydrogen_bonds_accepted": 0, "angle_from_the_leaving_atom": 121}, {"atoms": "Si2–O4", "group": "OH", "length_ang": 1.673, "bond_order": 0.71, "charge": -0.92, "hydrogen_bonds_accepted": 0, "angle_from_the_leaving_atom": 117}, {"atoms": "Si2–F7", "group": "F", "length_ang": 2.179, "bond_order": 0.21, "charge": -0.64, "hydrogen_bonds_accepted": 1, "angle_from_the_leaving_atom": 84}]}, {"point": "intermediate 1", "what": "an adduct", "molecules": "SiCH₆O₃F⁻ + HF + H₂O", "free_energy_at_25_C_kJ_per_mol": {"ωB97M-V": 40.2, "PBE0-D3(BJ)": 45.9, "r²SCAN-D4": 38.4, "LC-ωPBE-D3(BJ)": 47.1, "CCSD(T)": 39.8, "ωB97M-V in C-PCM": 38.9}, "energy_without_thermal_terms_by_ωB97M-V_kJ_per_mol": -17.8, "centre": "Si2", "centre's_charge": 1.83, "centre's_neighbours": [{"atoms": "Si2–C5", "group": "CH₃, which leaves", "length_ang": 1.873, "bond_order": 0.75, "charge": -0.94}, {"atoms": "Si2–O1", "group": "OH", "length_ang": 1.689, "bond_order": 0.7, "charge": -0.93, "hydrogen_bonds_accepted": 0, "angle_from_the_leaving_atom": 120}, {"atoms": "Si2–O3", "group": "OH", "length_ang": 1.814, "bond_order": 0.48, "charge": -0.84, "hydrogen_bonds_accepted": 1, "angle_from_the_leaving_atom": 93}, {"atoms": "Si2–O4", "group": "OH", "length_ang": 1.7, "bond_order": 0.67, "charge": -0.89, "hydrogen_bonds_accepted": 1, "angle_from_the_leaving_atom": 121}, {"atoms": "Si2–F6", "group": "F", "length_ang": 1.77, "bond_order": 0.45, "charge": -0.68, "hydrogen_bonds_accepted": 0, "angle_from_the_leaving_atom": 91}]}, {"point": "saddle 2", "what": "Between the two ends of its descents, Si2–C5 breaks and H15 moves from F7 to C5.", "unstable_mode_per_cm": "1037i", "that_mode_mostly_changes": ["F7–H15", "C5–H15"], "free_energy_at_25_C_kJ_per_mol": {"ωB97M-V": 147.5, "PBE0-D3(BJ)": 153.0, "r²SCAN-D4": 135.0, "LC-ωPBE-D3(BJ)": 159.1, "CCSD(T)": 152.3, "ωB97M-V in C-PCM": 155.1}, "energy_without_thermal_terms_by_ωB97M-V_kJ_per_mol": 93.1, "centre": "Si2", "centre's_charge": 1.88, "centre's_neighbours": [{"atoms": "Si2–C5", "group": "CH₃, which leaves", "length_ang": 2.247, "bond_order": 0.36, "charge": -0.95}, {"atoms": "Si2–O1", "group": "OH", "length_ang": 1.668, "bond_order": 0.71, "charge": -0.92, "hydrogen_bonds_accepted": 0, "angle_from_the_leaving_atom": 94}, {"atoms": "Si2–O3", "group": "OH", "length_ang": 1.669, "bond_order": 0.71, "charge": -0.91, "hydrogen_bonds_accepted": 0, "angle_from_the_leaving_atom": 86}, {"atoms": "Si2–O4", "group": "OH", "length_ang": 1.673, "bond_order": 0.71, "charge": -0.92, "hydrogen_bonds_accepted": 0, "angle_from_the_leaving_atom": 87}, {"atoms": "Si2–F6", "group": "F", "length_ang": 1.698, "bond_order": 0.51, "charge": -0.65, "hydrogen_bonds_accepted": 0, "angle_from_the_leaving_atom": 175}], "other_changing_bonds": [{"atoms": "C5–H15", "length_ang": 1.425, "bond_order": 0.37}, {"atoms": "F7–H15", "length_ang": 1.15, "bond_order": 0.41}]}, {"point": "the products' complex", "molecules": "SiH₃O₃F + CH₄ + F⁻ + H₂O", "free_energy_at_25_C_kJ_per_mol": {"ωB97M-V": -82.0, "PBE0-D3(BJ)": -76.6, "r²SCAN-D4": -92.4, "LC-ωPBE-D3(BJ)": -72.4, "CCSD(T)": -85.0, "ωB97M-V in C-PCM": -85.1}, "energy_without_thermal_terms_by_ωB97M-V_kJ_per_mol": -134.4, "centre": "Si2", "centre's_charge": 1.99, "centre's_neighbours": [{"atoms": "Si2–C5", "group": "CH₄, which leaves", "length_ang": 3.755, "bond_order": 0, "charge": -0.67}, {"atoms": "Si2–O1", "group": "OH", "length_ang": 1.637, "bond_order": 0.74, "charge": -0.92, "hydrogen_bonds_accepted": 0}, {"atoms": "Si2–O3", "group": "OH", "length_ang": 1.605, "bond_order": 0.83, "charge": -0.98, "hydrogen_bonds_accepted": 0}, {"atoms": "Si2–O4", "group": "OH", "length_ang": 1.62, "bond_order": 0.79, "charge": -0.95, "hydrogen_bonds_accepted": 0}, {"atoms": "Si2–F6", "group": "F", "length_ang": 1.62, "bond_order": 0.6, "charge": -0.6, "hydrogen_bonds_accepted": 0}]}], "barrier": {"at_25_C_kJ_per_mol": {"ωB97M-V": 147.5, "PBE0-D3(BJ)": 153.0, "r²SCAN-D4": 135.2, "LC-ωPBE-D3(BJ)": 159.1, "CCSD(T)": 152.3, "ωB97M-V in C-PCM": 155.1}, "range_over_the_methods_kJ_per_mol": 23.9, "that_range_as_percent_of_ωB97M-V's_barrier": 16, "by_ωB97M-V_it_runs": "from the separate reactants to saddle 2", "its_parts_by_ωB97M-V_kJ_per_mol": {"energy_in_a_vacuum": 33.9, "the_continuum": 59.2, "zero_point_energy": 4.2, "thermal_enthalpy": -0.6, "minus_T_times_entropy": 50.8}, "the_same_rise_by_the_structures'_B3LYP-D4_kJ_per_mol": 180.7}, "rates": [{"celsius": 25, "barrier_by_ωB97M-V_kJ_per_mol": 147.5, "log10_of_the_rate_per_second_with_1_mol_per_L_of_etchant": {"ωB97M-V": -13.0, "PBE0-D3(BJ)": -14.0, "r²SCAN-D4": -10.9, "LC-ωPBE-D3(BJ)": -15.1, "CCSD(T)": -13.9, "ωB97M-V in C-PCM": -14.4}, "log10_of_the_dilute_rate_constant_from_the_separate_reactants_by_ωB97M-V_L_per_mol_s": -13.0}, {"celsius": 80, "barrier_by_ωB97M-V_kJ_per_mol": 157.0, "log10_of_the_rate_per_second_with_1_mol_per_L_of_etchant": {"ωB97M-V": -10.4, "PBE0-D3(BJ)": -11.2, "r²SCAN-D4": -8.5, "LC-ωPBE-D3(BJ)": -12.1, "CCSD(T)": -11.1, "ωB97M-V in C-PCM": -11.5}}], "net_reaction": {"about": "That bond's reaction with the neutral reagent, between separate molecules in the continuum with no explicit water, each at 1 mol/L but for water, which is pure. Against eight measured equilibria, ωB97M-V's net reactions are 28 kJ/mol (109%) too favourable for the four in which HF replaces a borate's OH, and 6 (47%) off on average for the rest. Against the NBS tables (Wagman et al., J. Phys. Chem. Ref. Data 11, Suppl. 2, 1982), ωB97M-V in SMD hydrates a lone HF 14 kJ/mol (43%) too weakly, and a water 4 kJ/mol (16%) too strongly, which by itself makes the side with HF too high.", "smiles": "C[Si](O)(O)O + F >> C + O[Si](O)(O)F", "free_energy_at_25_C_kJ_per_mol": {"ωB97M-V": -133.4, "PBE0-D3(BJ)": -126.5, "r²SCAN-D4": -139.9, "LC-ωPBE-D3(BJ)": -127.5, "CCSD(T)": -135.2, "ωB97M-V in C-PCM": -139.3}, "energy_without_thermal_terms_by_ωB97M-V_kJ_per_mol": -130.0}, "other_saddles_or_held_points": {"about": "These are the structures' own B3LYP-D4 energies, with no thermal terms, above the reactants' complex. None is on the paths above.", "list": [{"between": ["the reactants' complex", "an adduct"], "is_a_saddle": true, "energy_kJ_per_mol": 77.5, "changing_bonds_ang": ["O–H 1.45", "Si–F 2.40", "F–H 1.00"]}, {"between": ["the reactants' complex", "an adduct"], "is_a_saddle": true, "energy_kJ_per_mol": 98.6, "changing_bonds_ang": ["Si–O 2.32", "F–H 1.37", "O–H 1.06"]}, {"between": ["the products' complex", "an intermediate with the bond broken and nothing in its place"], "is_a_saddle": true, "energy_kJ_per_mol": 137.0, "changing_bonds_ang": ["Si–F 3.10", "F–H 1.01", "F–H 1.34"]}, {"between": ["the products' complex", "an intermediate with the bond broken and nothing in its place"], "is_a_saddle": true, "energy_kJ_per_mol": 152.1, "changing_bonds_ang": ["Si–F 3.10", "O–H 1.24", "F–H 1.12", "F–H 1.01", "O–H 1.45"]}, {"between": ["the reactants' complex", "the products' complex"], "is_a_saddle": true, "energy_kJ_per_mol": 185.4, "changing_bonds_ang": ["Si–C 2.11", "C–H 1.32", "F–H 2.47"]}, {"between": ["the reactants' complex", "an intermediate with the bond broken and nothing in its place"], "is_a_saddle": true, "energy_kJ_per_mol": 195.2, "changing_bonds_ang": ["O–H 1.05", "Si–C 2.04", "O–H 1.05", "C–H 1.25", "F–H 1.37", "F–H 1.37", "O–H 1.50"]}]}, "starts_in_the_search": 8191, "doubts": ["Some of these results are doubtful; see the notes after them."], "series": ["Si–CH₃, with OH or F on the centre, in which what changes is the number of F groups on the centre", "Si–CH₃, with OH or OSiH₃ on the centre, in which what changes is the number of OSiH₃ groups on the centre", "Si–CH₃, with OH or CH₃ on the centre, in which what changes is the number of CH₃ groups on the centre", "Si(OH)₃ bound to an organic group, in which what changes is the group that leaves", "Si(OH)₃ bound to a bridging C, in which what changes is the group that leaves", "Si(OH)₃–CH₃ with each etchant"], "structures_ang": {"the separate cluster": ["C -1.303 -0.130 0.599", "Si 0.368 -0.042 -0.171", "O 1.531 -0.867 0.659", "O 0.465 -0.794 -1.636", "O 0.737 1.563 -0.290", "H -1.301 0.343 1.595", "H -1.620 -1.178 0.714", "H -2.048 0.391 -0.025", "H 1.711 -0.606 1.575", "H -0.128 -0.497 -2.342", "H 1.587 1.818 -0.679"], "the reactants' complex": ["O 1.743 0.170 0.406", "Si 0.212 -0.013 1.008", "O -0.725 1.281 0.596", "O -0.458 -1.398 0.405", "C 0.323 -0.115 2.843", "F 1.774 -0.411 -2.272", "F -0.392 -1.197 -2.275", "O -1.777 1.063 -1.923", "H 1.869 0.016 -0.556", "H -1.122 1.287 -0.311", "H -0.512 -1.458 -0.578", "H -0.675 -0.250 3.288", "H 0.958 -0.961 3.150", "H 0.760 0.809 3.256", "H 0.779 -0.788 -2.317", "H -1.308 0.231 -2.176", "H -1.452 1.734 -2.542"], "saddle 1": ["O -0.674 1.570 -0.558", "Si 0.412 0.245 -0.517", "O 1.635 0.980 -1.380", "O -0.476 -0.898 -1.356", "C 0.541 0.026 1.324", "F 1.311 -3.548 0.025", "F 1.879 -1.366 -0.566", "O -3.082 1.333 0.745", "H -0.784 2.002 -1.418", "H 2.383 0.380 -1.523", "H -1.358 -0.584 -1.606", "H -0.211 0.636 1.848", "H 1.538 0.335 1.678", "H 0.401 -1.027 1.611", "H 1.549 -2.584 -0.234", "H -2.846 1.072 1.647", "H -2.215 1.427 0.282"], "intermediate 1": ["O 0.928 -1.940 0.753", "Si 0.731 -0.361 0.189", "O -1.045 -0.665 -0.019", "O 0.805 -0.090 -1.488", "C 0.438 1.047 1.390", "F 2.483 -0.119 0.264", "F -2.481 -1.121 1.831", "O -1.149 1.326 -2.789", "H 1.853 -2.147 0.951", "H -1.253 -1.303 -0.718", "H 1.701 0.106 -1.797", "H -0.604 1.128 1.731", "H 1.089 0.941 2.273", "H 0.712 2.000 0.907", "H -1.842 -0.924 1.025", "H -0.453 0.814 -2.310", "H -1.912 1.307 -2.193"], "saddle 2": ["O -0.754 1.266 -0.711", "Si 0.760 0.701 -0.299", "O 1.927 0.741 -1.491", "O 1.116 0.031 1.192", "C 0.345 -1.393 -0.998", "F 1.214 2.258 0.206", "F -1.638 -1.077 0.582", "O -2.074 0.797 2.483", "H -1.422 0.589 -0.887", "H 2.001 -0.040 -2.055", "H 1.425 0.691 1.832", "H 1.403 -1.656 -0.843", "H -0.165 -2.355 -0.791", "H 0.159 -1.205 -2.067", "H -0.679 -1.100 -0.052", "H -1.727 1.624 2.116", "H -1.891 0.128 1.784"], "the products' complex": ["O -0.282 -1.151 -2.446", "Si 0.797 -0.277 -1.580", "O 0.307 1.230 -1.324", "O 1.260 -1.075 -0.249", "C -2.175 -0.545 0.700", "F 2.052 -0.254 -2.603", "F 0.729 2.417 0.772", "O 1.542 0.332 1.984", "H -1.147 -1.326 -2.045", "H 0.490 1.743 -0.436", "H 1.405 -0.579 0.610", "H -1.694 -1.532 0.656", "H -3.095 -0.610 1.300", "H -2.428 -0.215 -0.319", "H -1.485 0.178 1.156", "H 2.469 0.452 2.237", "H 1.253 1.214 1.589"]}, "notes_on_the_results": {"doubts": ["The structures' own method gives a barrier 33 kJ/mol higher, so ωB97M-V's own saddle may lie elsewhere."]}, "run_times": ["search by a learned potential (OrbMol-v2) plus a model of solvation, 2 runs (11 to 17 atoms): 84 to 937 s each on 16 vCPUs (AMD EPYC).", "convergence of saddles, with the descents to their ends, by B3LYP-D4 in C-PCM water, in PySCF, 15 runs (17 atoms): 46 to 1,446 s each on 4 vCPUs (AMD EPYC, Intel Xeon).", "relaxation of the lowest candidates by B3LYP-D4 in C-PCM water, in PySCF, 8 runs (2 to 17 atoms): 12 to 402 s each on 4 vCPUs (AMD EPYC, Intel Xeon).", "vibrations by B3LYP-D4 in C-PCM water, in PySCF, 5 runs (17 atoms): 130 to 221 s each on 16 vCPUs (AMD EPYC).", "def2-TZVPD single points in PySCF, in four functionals in SMD water, and in ωB97M-V also in C-PCM and a vacuum, 15 runs (2 to 17 atoms): 11 to 295 s each on 4 vCPUs (AMD EPYC, Intel Xeon).", "vibrations by B3LYP-D4 in C-PCM water, in PySCF, 5 runs (2 to 11 atoms): 7 to 157 s each on 4 vCPUs (AMD EPYC).", "search by a learned potential (OrbMol-v2) plus a model of solvation, 4 runs (2 to 8 atoms): 11 to 308 s each on 4 vCPUs (AMD EPYC)."]}